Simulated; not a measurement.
{"formula": "Ba2AgAu4Si3", "space_group": "P-4m2", "property": "orbital make-up of the electronic states", "method": {"name": "r²SCAN, with Löwdin's projections of the states", "program": "our DFT code", "known_error": "In our tests on 61 crystals, our DFT code and VASP agreed within 0.05 eV on a centre and 1 point on a share nine times in ten, but another choice of orbitals often changes a share by 10 to 60% of itself, and typically moves a centre by 0.1 eV, or by 0.3 for an early metal's d and 0.7 for a metal's p."}, "notes": ["Our DFT code projects the states on free atoms' orbitals, made orthogonal by Löwdin's method, and our own script averages over energy, so counts and shares are approximate.", "A shell's centre is the mean energy of the middle 80% of its filled states, over all its element's atoms, and its marks are the means around their 10% and 90% points. Its count includes its share of the bonds, so a formally empty shell has one too.", "Energies are from the Fermi level, and states are counted down to −12 eV, or −17 for Ba 5p and Si 3p. A shell may have gaps between its marks, so its centre is a mean and needn't be a level. Weight in a distant band can pull a mark far out, and the centre too.", "Densities of states are of both spins, and are converged to about 5%, except beside narrow peaks and in dips. Those at the Fermi level are averaged over about 0.1 eV, so beside a steep edge they take in its tail.", "The rest of the states lies in shells that aren't named, such as most elements' outer s, or in no orbital, as between the atoms. Most metals' empty p shells aren't projected on, so their neighbours' counts and shares take in part of that weight.", "The empty d shell of Ba is projected on for the shares, and not for the counts.", "The d shell of Ba is wide enough to take in part of the neighbours' states, so its weight at the Fermi level can be too high.", "These states are calculated without spin–orbit coupling, which would split Au 5d and Ba 5p."], "values": {"filled_shells": {"Ba 5p": {"electrons_per_atom": 6.0, "centre_eV": -13.33, "lower_mark_eV": -13.5, "upper_mark_eV": -12.1}, "Ag 4d": {"electrons_per_atom": 9.9, "centre_eV": -4.8, "lower_mark_eV": -6.0, "upper_mark_eV": -3.3}, "Au 5d": {"electrons_per_atom": 9.6, "centre_eV": -5.01, "lower_mark_eV": -6.1, "upper_mark_eV": -3.4}, "Si 3p": {"electrons_per_atom": 3.3, "centre_eV": -2.98, "lower_mark_eV": -6.4, "upper_mark_eV": -0.4}}, "states_at_the_fermi_level_per_eV_per_atom": 0.38, "mean_states_per_eV_per_atom_in_ranges_from_the_fermi_level": {"−1.5 to 0 eV": 0.45, "−0.3 to 0 eV": 0.38, "0 to 0.3 eV": 0.37, "0 to 1.5 eV": 0.34}, "shares_at_the_fermi_level_percent": {"Si 3p": 45, "Ba 5d": 23, "Au 5d": 13, "Ag 4d": 1, "the rest": 18}, "states_at_the_fermi_level_per_eV_per_atom_of_its_element": {"Ba 5d": 0.44, "Ag 4d": 0.042, "Au 5d": 0.12, "Si 3p": 0.56}}, "structure": {"cell": {"a": 4.6, "c": 10.38}, "sites": [["Ba", "2g", 0, 0.5, 0.2488], ["Ag", "1a", 0, 0, 0], ["Au", "1c", 0.5, 0.5, 0.5], ["Au", "1d", 0, 0, 0.5], ["Au", "2g", 0, 0.5, 0.8626], ["Si", "1b", 0.5, 0.5, 0], ["Si", "2g", 0, 0.5, 0.6206]], "relaxed_in": "r²SCAN", "starting_structure": "a calculated one from the Alexandria database"}, "ground_state": {"method": "r²SCAN", "program": "our DFT code", "energy_above_hull_meV_per_atom": 67, "magnetic_order": "none"}, "notes_on_the_results": {"notes": ["Within 1.5 eV of the Fermi level the density of states, per eV and atom and averaged over about 0.1 eV, is highest (0.60) at −0.50 eV. It stays above half of that from −1.93 to +0.88 eV, which reaches beyond those 1.5 eV. Within 1.5 eV of the Fermi level it is lowest (0.28) at +1.35 eV."]}, "run_times": {"this_property": ["Our DFT code, r²SCAN single point with density of states, 2 runs (10 atoms, 256 k-points, 1,372-point k-mesh for the density of states): 32 to 34 s each on 16 vCPUs (AMD EPYC).", "Of these, the runs added for the analysis of the shells (methods run: r²SCAN) used 8.5 vCPU-minutes.", "Of these, the runs added for the analysis of the Fermi level (methods run: r²SCAN) used 9.1 vCPU-minutes.", "A calculation may also rest on runs that weren't added for it."]}}